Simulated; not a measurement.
{"formula": "Rb2SrCaF6", "space_group": "P2_1/c", "property": "orbital make-up of the electronic states", "method": {"name": "r²SCAN, with Löwdin's projections of the states", "program": "our DFT code", "known_error": "In our tests on 61 crystals, our DFT code and VASP agreed within 0.05 eV on a centre and 1 point on a share nine times in ten, but another choice of orbitals often changes a share by 10 to 60% of itself, and typically moves a centre by 0.1 eV, or by 0.3 for an early metal's d and 0.7 for a metal's p."}, "notes": ["Our DFT code projects the states on free atoms' orbitals, made orthogonal by Löwdin's method, and our own script averages over energy, so counts and shares are approximate.", "A shell's centre is the mean energy of the middle 80% of its filled states, over all its element's atoms, and its marks are the means around their 10% and 90% points. Its count includes its share of the bonds, so a formally empty shell has one too.", "What a shell has below the lowest energy that is counted, as in the 2s bands of N, O and F, is left out, so its count can be short.", "Energies are from the valence-band top, and states are counted down to −12 eV, or −17 for Rb 4p. A shell may have gaps between its marks, so its centre is a mean and needn't be a level. Weight in a distant band can pull a mark far out, and the centre too.", "The shares of the highest filled and the lowest empty state are means over any states that are degenerate with them. Those within 0.3 eV can differ, since a flatter band nearby can outweigh that state.", "The empty d shells of Sr and Ca are projected on for the shares, and not for the counts.", "The d shells of Sr and Ca are wide enough to take in part of the neighbours' states, so their weight in the filled states can be too high.", "These states are calculated without spin–orbit coupling, which would split Rb 4p.", "The remaining notes are on the crystal's structure and ground state.", "The gap of a halide in r²SCAN is typically 25 to 35% too narrow, by our tests."], "caution": "Some of these results are doubtful; see the notes after them.", "structure": {"cell": {"a": 6.411, "b": 6.457, "c": 11.106, "beta": 125.1}, "sites": [["Rb", "4e", 0.2577, 0.0316, 0.7504], ["Sr", "2a", 0, 0, 0], ["Ca", "2d", 0.5, 0, 0.5], ["F", "4e", 0.1888, 0.02, 0.2582], ["F", "4e", 0.2593, 0.7075, 0.0363], ["F", "4e", 0.3314, 0.2226, 0.0375]], "relaxed_in": "r²SCAN", "starting_structure": "a calculated one from the Alexandria database"}, "values": {"filled_shells": {"Rb 4p": {"electrons_per_atom": 6.0, "centre_eV": -6.9, "lower_mark_eV": -7.0, "upper_mark_eV": -6.8}, "F 2p": {"electrons_per_atom": 5.8, "centre_eV": -0.51, "lower_mark_eV": -1.1, "upper_mark_eV": -0.1}}, "shares_within_0.3_eV_of_the_valence_band_top_percent": {"F 2p": 98, "the rest": 2}, "shares_within_0.3_eV_of_the_conduction_band_bottom_percent": {"F 2p": 1, "the rest": 98}, "shares_of_the_highest_filled_state_percent": {"F 2p": 99, "the rest": 1}, "shares_of_the_lowest_empty_state_percent": {"the rest": 100}}, "ground_state": {"method": "r²SCAN", "program": "our DFT code", "energy_above_hull_meV_per_atom": 24, "magnetic_order": "none"}, "notes_on_the_results": {"notes": ["The highest energy at which Rb 4p holds most of the states is −6.78 eV, and the next band begins 5.40 eV above that.", "The rest of the states lies in shells that aren't named, such as most elements' outer s, or in no orbital, as between the atoms. At the conduction-band bottom it is so large that the named shells are a poor description. Most metals' empty p shells aren't projected on, so their neighbours' counts and shares take in part of that weight."]}, "run_times": {"this_property": ["Our DFT code, r²SCAN single point with density of states, 2 runs (20 atoms, 48 k-points, 486-point k-mesh for the density of states): 64 to 65 s each on 16 vCPUs (Intel Xeon).", "Of these, the runs added for the analysis of the shells (methods run: r²SCAN) used 17 vCPU-minutes.", "Of these, the runs added for the analysis of the band edges (methods run: r²SCAN) used 17 vCPU-minutes.", "A calculation may also rest on runs that weren't added for it."]}}